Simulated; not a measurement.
{"formula": "RhPt8Al2", "space_group": "C2/m", "property": "plasma frequency and Fermi velocity", "method": {"name": "r²SCAN", "program": "The DFT code and BoltzTraP2 26.3.1", "known_error": "In our tests on 28 metals, its plasma frequencies missed the measured ones by 13% in the median and were mostly too high, most of all in the magnets Fe and FeSn, at 1.7 and 2.6 times the measured."}, "notes": ["BoltzTraP2 interpolated the bands from 7352 irreducible k-points. The sums over the Fermi surface are at 300 K, without spin–orbit coupling. The plasma frequency is Drude's, unscreened. All electrons are taken to have one mean free path λ, which isn't calculated. Correlations that make electrons heavier are left out."], "values": {"plasma_frequency_eV": 3.37, "rms_fermi_velocity_1e5_m_per_s": 2.73, "resistivity_times_mean_free_path_1e-16_ohm_m2": 13.7, "lowest_plasma_frequency_eV": 2.65, "highest_plasma_frequency_eV": 3.76, "resistivity_times_mean_free_path_along_best_axis_1e-16_ohm_m2": 11.6, "resistivity_times_mean_free_path_along_worst_axis_1e-16_ohm_m2": 21.2}, "structure": {"cell": {"a": 13.954, "b": 3.929, "c": 6.234, "beta": 107.51}, "sites": [["Rh", "2a", 0, 0, 0], ["Pt", "4i", 0.0995, 0, 0.4602], ["Pt", "4i", 0.1782, 0, 0.9241], ["Pt", "4i", 0.35, 0, 0.7852], ["Pt", "4i", 0.4537, 0, 0.2698], ["Al", "4i", 0.2783, 0, 0.3477]], "relaxed_in": "r²SCAN", "starting_structure": "a calculated one from the Alexandria database"}, "ground_state": {"method": "r²SCAN", "program": "dft", "energy_above_hull_meV_per_atom": 58, "magnetic_order": "none"}, "notes_on_the_results": {"notes": ["The plasma frequency is 3.76 eV at 12° from c, 3.60 along b and 2.65 at 12° from the normal to the bc plane, with a root mean square of 3.37. On their own k-mesh, these sums have 0.87 states per eV and atom at the Fermi level.", "The resistivity times λ is 11.6 × 10⁻¹⁶ Ω m² along b, 11.7 at 11° from c and 21.2 at 11° from the normal to the bc plane, with a harmonic mean of 13.7."]}, "run_times": {"this_property": ["r²SCAN single point with band energies, 17 runs (11 atoms, 336 k-points): from 8 s (bands at 384 k-points) to 21 s (bands at 320 k-points) on 16 vCPUs (AMD EPYC), summing to 4.4 min.", "BoltzTraP2, band interpolation and Boltzmann transport, 4 runs (11 atoms, 8 bands): from 5 s (128 irreducible k-points) to 69 s (2,799 irreducible k-points) on 4 vCPUs (AMD EPYC), summing to 91 s.", "BoltzTraP2, band interpolation and Boltzmann transport (11 atoms, 8 bands, 7,352 irreducible k-points): 2.5 min on 32 vCPUs (AMD EPYC).", "Together these used 2.6 vCPU-hours."]}}